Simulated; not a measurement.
{"formula": "LaMn6Ge6", "space_group": "Amm2", "property": "electric field gradients and quadrupole couplings", "method": {"name": "r²SCAN", "program": "dft", "known_error": "In our tests on 74 crystals, none a known magnet or with a U, 83 quadrupole couplings lay typically 10% from the measured ones, but small ones can be far off, and in four salts with nearly degenerate d orbitals Fe's Mössbauer splittings were mostly 1.6 to 3 times too large."}, "notes": ["The gradients are for atoms at rest. Vzz is the tensor's principal value of largest size. A coupling is the size of eQVzz/h, for the isotope's tabulated quadrupole moment Q (Stone, IAEA, INDC(NDS)-0833, 2021). A site's number counts its element's sites in the structure's order.", "The gradients are those of the magnetic state, whose order, uneven filling of the orbitals or slight distortion can give a site a gradient or an asymmetry that the structure's symmetry forbids. Where it makes a site's atoms differ, the largest is given. An NQR line leaves out the hyperfine field of that order, which would split it.", "The remaining notes are on the crystal's structure and ground state.", "r²SCAN can give a metal moments that are too large, or that the real one lacks, and can choose the wrong order.", "r²SCAN's large moments on Mn made several metals' volumes over 5% too large in our tests."], "caution": "Some of these results are doubtful; see the notes after them.", "structure": {"cell": {"a": 8.202, "b": 5.526, "c": 9.531}, "sites": [["La", "2a", 0, 0, 0], ["Mn", "4c", 0.2612, 0, 0.4984], ["Mn", "8f", 0.2511, 0.25, 0.2497], ["Ge", "2a", 0, 0, 0.335], ["Ge", "2a", 0, 0, 0.6622], ["Ge", "2b", 0.5, 0, 0.3217], ["Ge", "2b", 0.5, 0, 0.6739], ["Ge", "4c", 0.3512, 0, 0.0041]], "relaxed_in": "r²SCAN", "starting_structure": "a calculated one, made by putting other elements into a structure from the Materials Project or the Crystallography Open Database and relaxing it with the learned potential PET-OMat"}, "values": {"sites": {"La": {"Vzz_1e21_V_per_m2": -0.87, "asymmetry": 0.58, "isotope": "139La", "quadrupole_coupling_size_MHz": 4.33, "highest_NQR_line_MHz": 0.895}, "Mn1": {"Vzz_1e21_V_per_m2": -2.78, "asymmetry": 0.59, "Vzz_axis": "along c", "isotope": "55Mn", "quadrupole_coupling_size_MHz": 22.2, "highest_NQR_line_MHz": 6.28}, "Mn2": {"Vzz_1e21_V_per_m2": -3.97, "asymmetry": 0.26, "Vzz_axis": "at 51° to its shortest bond (to Ge)", "isotope": "55Mn", "quadrupole_coupling_size_MHz": 31.7, "highest_NQR_line_MHz": 9.38}, "Ge1": {"Vzz_1e21_V_per_m2": -6.67, "asymmetry": 0.96, "isotope": "73Ge", "quadrupole_coupling_size_MHz": 31.6, "highest_NQR_line_MHz": 4.85}, "Ge2": {"Vzz_1e21_V_per_m2": -6.47, "asymmetry": 0.83, "isotope": "73Ge", "quadrupole_coupling_size_MHz": 30.7, "highest_NQR_line_MHz": 4.82}, "Ge3": {"Vzz_1e21_V_per_m2": -14.6, "asymmetry": 0.16, "isotope": "73Ge", "quadrupole_coupling_size_MHz": 69.2, "highest_NQR_line_MHz": 11.5}, "Ge4": {"Vzz_1e21_V_per_m2": -13.2, "asymmetry": 0.21, "isotope": "73Ge", "quadrupole_coupling_size_MHz": 62.4, "highest_NQR_line_MHz": 10.4}, "Ge5": {"Vzz_1e21_V_per_m2": -8.79, "asymmetry": 0.44, "isotope": "73Ge", "quadrupole_coupling_size_MHz": 41.6, "highest_NQR_line_MHz": 6.83}}}, "ground_state": {"method": "r²SCAN", "program": "dft", "energy_above_hull_meV_per_atom": 102, "magnetic_order": "antiferromagnetic"}, "notes_on_the_results": {"notes": ["By Löwdin's projections, Mn1's d orbitals hold 5.64 electrons, and dxy + dx²−y² − (dxz + dyz)/2 − dz² is −0.09, with z along the axis of Vzz; Mn2's d orbitals hold 5.69 electrons, and dxy + dx²−y² − (dxz + dyz)/2 − dz² is −0.17, with z along the axis of Vzz. These counts move charge from anions to cations, so they compare only between sites with like neighbours, and to about 0.03 electron. A positive imbalance makes Vzz more positive, but uneven p orbitals, which aren't counted, often outweigh it.", "At La, Ge1, Ge2, Ge3, Ge4 and Ge5, a coarser mesh of k-points may change the gradient by up to a quarter, or by 0.04 × 10²¹ V/m² where it is small.", "Where the asymmetry is near 1, Vzz's sign and axis say little.", "The remaining notes are on the crystal's structure and ground state.", "The crystal's structure is within 0.1 Å of space group Cmmm.", "The crystal's relaxation began in space group P6/mmm with 13 atoms in the primitive cell, and didn't keep that symmetry.", "Against the structure on which the magnetic orders were first compared, the lowest one's relaxation strains the crystal by up to 2.2% and shifts atoms by up to 0.11 Å."]}, "run_times": {"this_property": ["r²SCAN single point with electric field gradients, 2 runs (26 atoms, spin-polarised): 3.2 min (224 k-points) and 3.4 min (144 k-points) on 16 vCPUs (AMD EPYC).", "r²SCAN single point (26 atoms, 300 k-points, spin-polarised): 5.8 min on 16 vCPUs (AMD EPYC).", "Together these used 3.3 vCPU-hours."]}}